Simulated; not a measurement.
{"formula": "Ag2MgSnSe4", "space_group": "I-4", "property": "band gap under pressure", "method": {"name": "r²SCAN+rVV10, from cells of slightly less and more volume with the shape and atoms relaxed, at 0 K", "program": "dft", "known_error": "In our tests of r²SCAN on nine mostly stiff crystals without moments, the gap's dE/d ln V was on average 1.0 eV from the measured one and its dE/dP 7 meV per GPa, though a soft crystal's error per GPa can be many times that."}, "notes": ["The slopes leave out spin–orbit coupling, which can change them.", "The remaining notes are on the crystal's structure and ground state.", "r²SCAN+rVV10 puts Cu's and Ag's filled d levels too high, so such a compound's gap is typically 0.6 to 1.1 eV too narrow, and can close."], "structure": {"cell": {"a": 6.074, "c": 11.695}, "sites": [["Ag", "2a", 0, 0, 0], ["Ag", "2c", 0, 0.5, 0.25], ["Mg", "2b", 0, 0, 0.5], ["Sn", "2d", 0, 0.5, 0.75], ["Se", "8g", 0.2378, 0.2527, 0.6245]], "relaxed_in": "r²SCAN+rVV10", "starting_structure": "a calculated one from the Alexandria database"}, "values": {"gap_slope_with_pressure_meV_per_GPa": 25.3, "gap_slope_with_log_volume_eV": -1.31, "least_direct_gap_slope_with_log_volume_eV": -1.31, "hydrostatic_bulk_modulus_GPa": 51.7}, "ground_state": {"method": "r²SCAN+rVV10", "program": "dft", "energy_above_hull_meV_per_atom": 19, "band_gap_eV": 0.73, "band_gap_with_spin_orbit_eV": 0.7, "magnetic_order": "none"}, "notes_on_the_results": {"notes": ["With 2% less and more volume (steps of 0.02 in ln V), and the shape and atoms relaxed, the pressure changes by +1.08 and −0.98 GPa, which is a bulk modulus of 51.7 GPa. Each 1% of volume changes a by 0.31% and c by 0.37%.", "The r²SCAN+rVV10 gap changes by +27 meV when squeezed and by −26 meV when stretched, so dE/d ln V is −1.31 eV and dE/dP is 25.3 meV per GPa.", "The gap stays direct, so the least direct gap has nearly the same slope."]}, "run_times": {"this_property": ["r²SCAN+rVV10 relaxation in a fixed cell, 5 runs (8 atoms, 200 k-points): from 11 s (1 step) to 38 s (3 steps) on 16 vCPUs, summing to 92 s.", "r²SCAN+rVV10 single point with band energies, 3 runs (8 atoms, 5×5×5 k-mesh, bands at 44 k-points): 22 s each on 4 vCPUs (AMD EPYC), summing to 66 s.", "Together these used 29 vCPU-minutes."]}}